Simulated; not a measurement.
{"formula": "Ta6FeGa2", "space_group": "P-62m", "property": "relaxed structure and formation energy", "method": {"name": "r²SCAN", "program": "dft", "known_error": "On magnetic metals in our tests, it missed measured formation enthalpies by 0.08 eV per atom and volumes by 2% on average. Its competing phases and elements may have used any of our builds. Put on one zero, their energies agreed within 0.13 meV per atom in nine of ten, but about one magnetic run in fifty ended in another state."}, "notes": ["A learned potential took the relaxation's first steps, and DFT finished it. No distortion of lower symmetry was looked for, except any that an order of spins or orbitals brings, so the crystal may be unstable against one.", "The values with spin–orbit coupling rest on a further run, with no atom moved and the spins started along c. All the others leave it out.", "The hull is built from a list of measured and predicted phases of these elements, in the same method. Most of those were relaxed by a learned potential and then loosely by DFT, which in a few left the potential's cell as it was.", "In our tests the cohesive energies of 22 transition metals missed by 0.4 eV per atom on average, and a compound carries its elements' errors in proportion.", "The states at the Fermi level are averaged over about 0.1 eV.", "A label such as Ta1 counts that element's sites, in the structure's order.", "The formation energy is relative to bcc Ta, ferromagnetic bcc Fe and α-Ga.", "Our list of phases has no other structure of this formula, so none was compared.", "r²SCAN puts the magnetic metals Cr, Fe and Co too low in energy beside many of their compounds, so one that has been made can seem unstable, most of all where that element is among its competing phases. In our tests, the formation energies of CoSb, Co₂P, Zr₂Co, HfCo₂, FeGe, FeSi and Cr₃Si lay about 0.1 to 0.2 eV per atom above measured ones, but those of Pt's alloys with Cr or Fe (CrPt₃, FePt, FePt₃ and Fe₃Pt) lay about as far below."], "caution": "Some of these results are doubtful; see the notes after them.", "structure": {"cell": {"a": 7.205, "c": 3.293}, "sites": [["Ta", "3f", 0.407, 0, 0], ["Ta", "3g", 0.7466, 0, 0.5], ["Fe", "1a", 0, 0, 0], ["Ga", "2d", "1/3", "2/3", 0.5]], "relaxed_in": "r²SCAN", "before_relaxation": {"source": "a calculated one from the Open Quantum Materials Database", "space_group": "P-62m", "cell": {"a": 7.241, "c": 3.307}, "sites": [["Ta", "3f", 0.4065, 0, 0], ["Ta", "3g", 0.747, 0, 0.5], ["Fe", "1a", 0, 0, 0], ["Ga", "2d", "1/3", "2/3", 0.5]]}}, "values": {"formation_energy_eV_per_atom": -0.198, "energy_above_hull_meV_per_atom": 30, "cohesive_energy_eV_per_atom": 6.65, "band_gap_eV": 0.0, "states_at_fermi_level_per_eV_per_atom": 0.45, "unenhanced_sommerfeld_coefficient_mJ_per_K2_per_mol_of_atoms": 1.06, "density_g_per_cm3": 14.37, "volume_Å3_per_atom": 16.45, "magnetic_order": "ferromagnetic", "kind_of_order_is_decided_in_this_method": false, "net_moment_μB_per_formula_unit": 0.32, "formation_energy_with_spin_orbit_eV_per_atom": -0.208, "band_gap_with_spin_orbit_eV": 0.0, "states_at_fermi_level_with_spin_orbit_per_eV_per_atom": 0.46, "dimensions_of_bonding": 3, "is_polar": false, "nearest_neighbours_Å": {"Ta–Fe": 2.46, "Ta–Ga": 2.74}, "neighbours": {"Ta1": "4 Ga at 2.74 Å, 1 Fe at 2.93 Å and 8 Ta (2 at 2.95, 4 at 3.05 and 2 at 3.29 Å)", "Ta2": "2 Fe at 2.46 Å (84° apart), 2 Ga at 2.74 Å and 10 Ta at 2.95 to 3.29 Å", "Fe": "9 Ta (6 at 2.46 and 3 at 2.93 Å)", "Ga": "9 Ta at 2.74 Å"}, "shortest_distances_of_other_pairs_Å": {"Fe–Fe": 3.29, "Ga–Ga": 3.29}, "lowest_mixture_of_other_formulas": [{"formula": "Ta2Ga", "space_group": "I4/mcm", "share_of_atoms": 0.667, "formation_energy_eV_per_atom": -0.308, "structure_is_from": "OQMD"}, {"formula": "Ta7Fe6", "space_group": "R-3m", "share_of_atoms": 0.241, "formation_energy_eV_per_atom": -0.089, "structure_is_from": "the Materials Project"}, {"formula": "Ta", "space_group": "P-42_1m", "share_of_atoms": 0.093, "formation_energy_eV_per_atom": -0.01, "lies_below_the_elements_reference": true, "structure_is_from": "the Materials Project"}], "energy_above_that_mixture_meV_per_atom": 30}, "notes_on_the_results": {"notes": ["The relaxed crystal is itself among the listed phases, one from OQMD.", "The magnetic order is undecided, since the lowest states are too close to rank with confidence. DFT often gives a metal weak moments that the real one lacks, so this one's may not be real."]}, "run_times": {"relaxation_and_ground_state": ["The learned potential PET-OMat, first guess at the structure, which DFT may not use (9 atoms): 8 s on 4 vCPUs (Intel Xeon).", "r²SCAN single point, 10 runs (9 atoms): from 11 s (432 k-points, light settings) to 66 s (720 k-points, spin-polarised) on 4 vCPUs (AMD EPYC), summing to 5.8 min.", "r²SCAN single point, 10 runs (spin-polarised): from 20 s (18 atoms, 6×6×6 k-mesh, light settings) to 2.5 min (36 atoms, 144 k-points, light settings) on 16 vCPUs (AMD EPYC), summing to 9.6 min.", "r²SCAN relaxation, 4 runs (spin-polarised): from 22 s (9 atoms, 275 k-points, 7 steps) to 48 s (18 atoms, 165 k-points, 6 steps) on 16 vCPUs (AMD EPYC), summing to 2.3 min.", "r²SCAN relaxation (9 atoms, 275 k-points, 5 steps): 20 s on 4 vCPUs (AMD EPYC).", "r²SCAN single point with band energies (9 atoms, 720 k-points, bands at 144 k-points, spin-polarised): 28 s on 16 vCPUs (AMD EPYC).", "r²SCAN single point with density of states (9 atoms, 144 k-points, 1,152-point k-mesh for the density of states, spin-polarised): 24 s on 16 vCPUs (Intel Xeon).", "r²SCAN+SOC single point with density of states (9 atoms, 144 k-points, 1,152-point k-mesh for the density of states): 31 s on 16 vCPUs (AMD EPYC).", "Together these used 4.0 vCPU-hours."]}}